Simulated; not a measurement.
{"formula": "MgSe", "space_group": "Pmmn", "property": "Bader charges", "method": {"name": "r²SCAN+rVV10, with Bader's analysis of the density", "program": "our DFT code", "known_error": "In our tests on over 100 crystals, our DFT code's and VASP's mean charges of an element differed by 0.01 e in the median, and by about 0.3 e at most, in perchlorates, where our DFT code's match a calculation with all the electrons."}, "notes": ["A Bader charge is not an oxidation state: in a salt it's usually smaller, and in an alloy it also counts how the atoms share the space.", "Our own script averages the atoms' charges, and gives any maximum of the density on a bond between two like atoms of a non-metal or metalloid to those atoms.", "The remaining notes are on the crystal's structure and ground state.", "The gap in r²SCAN+rVV10 is typically 20 to 30% too narrow, by our tests."], "values": {"mean_charges_e": {"Mg": 1.65, "Se": -1.65}, "mean_basin_volumes_Å3": {"Mg": 6.8, "Se": 48.3}}, "structure": {"origin_choice": 2, "cell": {"a": 4.213, "b": 13.023, "c": 6.063}, "sites": [["Mg", "2a", 0.25, 0.25, 0.0686], ["Mg", "4e", 0.25, 0.599, 0.4368], ["Se", "2b", 0.25, 0.75, 0.1693], ["Se", "4e", 0.25, 0.0923, 0.3188]], "relaxed_in": "r²SCAN+rVV10", "starting_structure": "a calculated one from the Alexandria database"}, "ground_state": {"method": "r²SCAN+rVV10", "program": "our DFT code", "energy_above_hull_meV_per_atom": 100, "magnetic_order": "none"}, "notes_on_the_results": {"notes": ["The remaining notes are on the crystal's structure and ground state.", "The crystal lies 100 meV per atom above another structure of this formula, a measured one (COD 9008673) in space group Fm-3m."]}, "run_times": {"this_property": ["Our DFT code, r²SCAN+rVV10 single point with Bader charges (12 atoms, 120 k-points): 26 s on 4 vCPUs (AMD EPYC)."]}}